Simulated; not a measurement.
{"series": "CHCNH*, on the clean faces of conductors", "what_changes": "the face", "about": "These values are gathered from the members' own records, and the series may have further members that aren't given here. A pair of members is compared in the methods that have both. The methods disagree on it if two put it in opposite orders, each by more than any stated margin, and it's otherwise too close to tell if one is within that margin. Signs are counted likewise. A percentage is null where the mean size is within the margin. Agreement between methods doesn't show that they're right.", "quantities": [{"quantity": "the energy of 2 CH4(g) + NH3(g) → CHCNH* + 4.5 H2(g), in eV", "methods_and_checks": ["Plane-wave PAW DFT. rev-vdW-DF2 made the structures and vibrations, from starts that learned potentials proposed, and r²SCAN+rVV10, optB88-vdW and RPBE are single points on those structures. optB88-vdW is close kin to rev-vdW-DF2, so their agreement shows little, and RPBE has no dispersion, so it binds large fragments too weakly. A star marks what is adsorbed. Each fragment is alone in its cell on a clean face, where a film that grows is crowded and rough. Energies are electronic, with no zero-point energy unless they say so. Against 9 binding energies of H, O and small molecules on Ru, Rh and Ir, derived from measurements, the mean absolute error was 0.33 eV (29% of the mean size) in rev-vdW-DF2, 0.49 (43%) in r²SCAN+rVV10, 0.33 (29%) in optB88-vdW and 0.29 (25%) in RPBE. In rev-vdW-DF2, all of them were too strong. RPBE's error is mostly that of NH₃ and two alkanes, which it binds too weakly or not at all. In rev-vdW-DF2, 7 differences between them of over 0.2 eV (0.61 on average) were 25% off, and 100% had the right sign. So rev-vdW-DF2 missed our pass mark (0.2 eV and 25%, with differences under 50% off and 85% right in sign). Trends between faces are barely tested. No measured case had a halogen, a precursor or a large ligand, or was on Mo or a compound."], "members": [{"member": "CoSi₂(110)", "rev-vdW-DF2": 2.88, "r²SCAN+rVV10": 3.08, "optB88-vdW": 2.87, "RPBE": 3.79}, {"member": "Pt(111)", "rev-vdW-DF2": 2.78, "r²SCAN+rVV10": 3.01, "optB88-vdW": 2.79, "RPBE": 3.72}, {"member": "Rh(111)", "rev-vdW-DF2": 2.59, "r²SCAN+rVV10": 2.82, "optB88-vdW": 2.65, "RPBE": 3.73}, {"member": "η₂-CuAl(001)", "rev-vdW-DF2": 2.78, "r²SCAN+rVV10": 3.15, "optB88-vdW": 2.6, "RPBE": 3.56}, {"member": "θ-CuAl₂(101)", "rev-vdW-DF2": 2.99, "r²SCAN+rVV10": 3.2, "optB88-vdW": 2.93, "RPBE": 4.1}], "agreement": {"margin": 0.05, "all methods but RPBE": {"on_each_member's_sign": {"agree": 5, "disagree": 0}, "on_each_pair's_order": {"agree": 6, "disagree": 2, "too_close_to_tell": 2}}, "all methods": {"on_each_member's_sign": {"agree": 5, "disagree": 0}, "on_each_pair's_order": {"agree": 5, "disagree": 3, "too_close_to_tell": 2}}, "r²SCAN+rVV10 against rev-vdW-DF2": {"on_each_member's_sign": {"agree": 5, "disagree": 0}, "on_each_pair's_order": {"agree": 7, "disagree": 1, "too_close_to_tell": 2}, "mean_difference": 0.248, "mean_absolute_difference_as_percent_of_the_mean_size": 8.8, "mean_absolute_difference_in_changes_between_members_as_percent_of_their_mean_size": 40.0}, "optB88-vdW against rev-vdW-DF2": {"on_each_member's_sign": {"agree": 5, "disagree": 0}, "on_each_pair's_order": {"agree": 8, "disagree": 0, "too_close_to_tell": 2}, "mean_difference": -0.036, "mean_absolute_difference_as_percent_of_the_mean_size": 2.3, "mean_absolute_difference_in_changes_between_members_as_percent_of_their_mean_size": 61.1}, "RPBE against rev-vdW-DF2": {"on_each_member's_sign": {"agree": 5, "disagree": 0}, "on_each_pair's_order": {"agree": 7, "disagree": 1, "too_close_to_tell": 2}, "mean_difference": 0.976, "mean_absolute_difference_as_percent_of_the_mean_size": 34.8, "mean_absolute_difference_in_changes_between_members_as_percent_of_their_mean_size": 102.2}}}]}